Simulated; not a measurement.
{"formula": "ZnMn(CO3)2", "space_group": "R-3", "property": "band gap", "method": {"name": "HSE06, without phonons or spin–orbit coupling", "program": "dft", "known_error": "We have no test on such salts of divalent manganese, and in our tests on ten ionic halides without moments, to which it gave 4 to 6 eV, HSE06 was 1.1 to 2.6 eV narrower than the measured band gap."}, "notes": ["Whether the gap is direct is judged in the zone of the magnetic cell, which is twice as large as the crystal's primitive cell and folds its bands.", "Excitations within a partly filled d shell can absorb light far below this gap.", "The remaining notes are on the crystal's structure and ground state.", "r²SCAN+U can choose the wrong magnetic order, or give one to a crystal that really has none."], "values": {"band_gap_eV": 5.16, "gap_type": "indirect", "least_direct_gap_eV": 5.22, "sizes_of_the_largest_moments_within_atomic_spheres_μB": {"Mn": 4.32}}, "structure": {"cell": {"a": 4.715, "c": 15.313}, "sites": [["Zn", "3a", 0, 0, 0], ["Mn", "3b", 0, 0, 0.5], ["C", "6c", 0, 0, 0.2531], ["O", "18f", 0.009, 0.2771, 0.7475]], "relaxed_in": "r²SCAN+U (U = 1.7 eV on Mn)", "starting_structure": "a calculated one from the Alexandria database"}, "ground_state": {"method": "r²SCAN+U", "program": "dft", "energy_above_hull_meV_per_atom": 1, "band_gap_eV": 3.97, "magnetic_order": "antiferromagnetic"}, "run_times": {"this_property": ["HSE06 single point with band energies (20 atoms, 30 k-points, bands at 7 k-points, spin-polarised): 34 s on 16 vCPUs (AMD EPYC)."]}}